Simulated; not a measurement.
{"film": "amorphous In–Ga oxide (In:Ga = 3:1)", "defect": "one added H", "series": "Added H atoms in amorphous In–Ga oxide (In:Ga = 3:1), from site to site", "method": "Plane-wave PAW DFT in our DFT code, at the one k-point (¼, ¼, ¼) and at the film's own fixed lattice. r²SCAN found the structures, with the middle of a smooth cutoff at 330 eV in the searches and then at 540 eV. HSE06, DD-PBE0 and HISS are single points at those structures, at 510 eV. DD-PBE0 has 1/ε∞ = 0.255 of exact exchange, by the film's calculated ε∞, and HISS is a double range-separated hybrid. An even number of electrons was relaxed without spin, and then tested for a lower magnetic state in r²SCAN, but in the hybrids only at saddles with a narrow gap. \"HSE06, relaxed\" is no single point, but has each structure converged again in HSE06. At each charge DFT relaxed starting structures about the site, and for a full shell that stayed there a learned potential proposed more. The lowest form at the site was taken, which needn't be the lowest in the cell. Where hops were searched, it then settled, step by step, into any lower minimum that it reaches with its electrons kept, either over less than 0.2 eV or, if that minimum is no hop away, by a way no higher than its lowest hop. Values are for the settled form unless they say otherwise. H was searched throughout one sphere, of radius 3.5 Å about an O, so its forms lie at different places. At +1 it's a hydroxyl. At −1 it was searched as H⁻ on metal, and separately as a hydroxyl beside two electrons that metals trap within 4.2 Å of the H, and a level takes the lower of those in each method unless it says otherwise. That second search mostly began by drawing two metals together as the O between them made way. It had no learned potential, hops or settling, so how fast its form arises is unknown, and charge 0 wasn't started from it. A formation energy has the Fermi level at the conduction edge, counts O from ½O₂ and H from ½H₂ at rest, and has Kumagai and Oba's correction for a charge's images. A level (q/q′) is the Fermi level at which those charges tie. Levels are counted from the same method's conduction edge in the perfect cell, with its atoms at rest, so a negative one is in the gap and a positive one in the band. That edge is at Γ, from a 2×2×2 mesh. Electrons that spread over more than a quarter of the atoms are the band's, and give no value. Atoms' shares and charges, lengths and harmonic wavenumbers are r²SCAN's. A free energy adds the ideal gas and three modes for each atom that comes or goes, and no other change in the film's vibrations or edges. To see whether the glass itself had relaxed, each full shell's form was undone, with any missing O put back in the best of up to 25 holes. A form one hop away wasn't, and may include such a gain. It's the end of one of the lowest few hops, and others may end lower. In, Ga and Zn count as bonded to O within 2.65, 2.35 and 2.5 Å, and to H within 2.45, 2.2 and 2.25. A bond to O is broken or made if it passes that by 0.15 Å on both sides. Coordinates are in Å from the O, the vacant site, the H or the middle of two H.", "film's_making": "The film is modelled by 8 cubic, periodic and stoichiometric cells of 180 atoms, with no surface and no hydrogen of their own. A learned potential cooled each from a melt, at 10 K/ps from 1,900 to 700 K, at no pressure. r²SCAN relaxed the cells to zero pressure, though a cube keeps a shear stress of about 1 GPa, and aged them: it put a vacancy (neutral, and +2) or a proton at each O, or a hydride beside each metal atom, relaxed, undid that and relaxed again, and kept any form that was over 0.04 eV lower with no O–O or metal–metal bond. A wider search can still find lower ones. A sputtered or ALD film isn't made so, and its structure may differ.", "known_errors": "At 34 sites r²SCAN's search was repeated with twice the effort and another seed. Of their 60 forms, 49 kept their energy within 0.05 eV. Seven came out lower, by up to 0.4 eV (about 30% of r²SCAN's gap), and four higher, by up to 0.75. Forms in five compositions were relaxed again in cells eight times as large, in r²SCAN at the lower cutoff and with no new search. Some bare vacancies then gave their electrons to the band, and fell by 0.4 to 1.5 eV (30% of r²SCAN's gap or more), so the small cell can hold forms that a film wouldn't. They were all three neutral ones whose filled level lay within 0.3 eV of the conduction edge, three of 13 from there to 0.7, and seven of nine at +1 within 0.6, but none of 13 deeper forms. With electrons kept at the defect, 39 levels moved by 0.05 eV (root mean square; 4% of that gap), and 81 formation energies by 0.06, but 20 others, in which more than five atoms move over 0.5 Å, by 0.18 (15%). At the same structures, 16 r²SCAN levels differed in VASP by 0.04 eV, and 40 formation energies by 0.07 (root mean squares; 3 and 5% of the gap). From each method's conduction edge, 29 levels lay on average 0.57 eV higher in r²SCAN than in the RPA with G₀W₀'s edge, and 0.40 higher in HSE06 (19 and 14% of G₀W₀'s gap). DD-PBE0's and HISS's differed from the RPA's by 2 and 5% of it (root mean squares), though their gaps are 17% wider. Those tests were made before the hydroxyl was searched at −1. With about twice the starts its energy stayed within 0.05 eV at 17 of 24 sites, fell at six, by up to 0.3 eV (about 25% of r²SCAN's gap), and rose at one, by 0.4. A site then also starts from the whole cell's other minima, which lowered about one in eight, by a median of 0.3 eV and up to 1.2. Others may be missed by as much. In cells eight times as large, 20 forms with two electrons trapped beside one H were relaxed again too. Five of the nine whose filled level lay over r²SCAN's conduction edge or within 0.3 eV of it gave them to the band, but none of 11 deeper ones. With their electrons kept, their levels moved by 0.05 eV (root mean square; 3% of r²SCAN's gap). With the hydroxyl, 13 r²SCAN levels differed in VASP by 0.02 eV (2% of the gap), and 11 lay on average 0.57 eV over the RPA's, HSE06's 0.36 over, DD-PBE0's 0.04 under and HISS's 0.06 over (19, 12, 1 and 2% of G₀W₀'s gap). The correction for images puts its whole charge at the H, which by a model of two point charges lowers its level by about 0.02 eV.", "lab_check": "We found no measured thermodynamic level or formation energy of this defect in an amorphous film, so those and their trends with composition are unchecked. r²SCAN and HSE06 make H a shallow donor in crystalline ZnO, In₂O₃ and β-Ga₂O₃, as H or muonium is observed to be, while DD-PBE0 and HISS put its (+1/−1) level 0.3 eV under β-Ga₂O₃'s conduction edge. In dense amorphous InGaZnO₄ each method makes the lowest H⁺ stabler than the lowest H⁻ up to the conduction edge, in all eight cells, and in HSE06 no neutral atom was stable at any of 58 sites, as measured carriers and muons imply. A hydroxyl beside two trapped electrons, which was searched after that check, is stabler than the cell's lowest H⁺ at the edge in one of them in DD-PBE0 and HISS, and in none in r²SCAN or HSE06. With no bar set, H⁻'s filled level there (at the 50 or so sites where it stood out from the valence band) was on average 27% shallower in HSE06 than a measured state that grows with H but may be OH's, and 3 to 6% deeper in HISS and DD-PBE0. Five of hydrogen's harmonic wavenumbers in crystalline ZnO and In₂O₃ were 5.3% from measured ones in r²SCAN (root mean square, with the stretches' anharmonicity taken out), which just misses our bar of 5%. HSE06's gap of amorphous InGaZnO₄ is 21% under measured ones, and DD-PBE0's and HISS's are 8 to 9% over.", "cell": {"atoms": "In54 Ga18 O108", "side_Å": 13.27, "film's_density_g/cm³": 6.51}, "site": "cell 1, site 102, an O that was chosen at random, apart from its cell's others", "cell's_gap_eV": {"r²SCAN": 1.26, "HSE06": 2.26, "DD-PBE0": 3.0, "HISS": 3.22, "HSE06, relaxed": 2.33}, "calculated_static_permittivity_in_the_correction": 15.0, "charges": [{"charge": "+1", "starting_structures": "58, of which 8 went to another place or bonding", "hydrogen_is": "a hydroxyl", "hydrogen": [{"nearest_O_Å": 0.989, "next_O_Å": 1.89, "between_those_O_Å": 2.76, "nearest_O's_metals": "Ga at 2.12 Å (5 O), In at 2.23 Å (5 O), In at 2.25 Å (5 O)", "Bader_charge_e": 0.61}], "from_the_chosen_site_Å": 3.93, "film's_change": {"furthest_move": "O by 0.28 Å"}, "atoms_within_3.5_Å_xyz": "H 0.00 0.00 0.00; O 0.65 -0.53 -0.52; O -1.73 0.04 0.77; In -1.01 -1.81 -1.30; Ga 1.78 0.86 -1.64; O 0.18 1.83 -1.89; In 1.92 -1.61 1.01; O 0.25 2.61 0.94; In -1.26 1.70 2.03; O 0.24 -2.19 2.09; O -1.98 -0.24 -2.33; O 2.78 1.55 -0.15; Ga -2.09 -1.39 1.99; O -1.94 -2.58 0.38; O 2.21 0.77 2.45; Ga -0.77 0.97 -3.21; In -3.33 0.62 -0.62", "H's_wavenumbers_cm⁻¹": [3323, 1035, 920], "formation_energy_eV": {"r²SCAN": -0.91, "HSE06": -0.78, "DD-PBE0": -0.46, "HISS": -0.44, "HSE06, relaxed": -0.73}, "of_which_the_images'_correction_in_r²SCAN_eV": 0.1, "to_add_for_a_free_energy_eV": {"for its H, against 0.05 bar of H₂": {"100 °C": 0.44, "250 °C": 0.57}}}, {"charge": "0", "searched_without": "any start from the hydroxyl beside trapped electrons, which with one electron may be a form too, and the lowest", "starting_structures": "2, of which 1 trapped their charge elsewhere in the film and 1 gave electrons to the conduction band", "no_form": "r²SCAN found none here, and the hybrids weren't tried."}, {"charge": "−1", "searched_as": "H⁻ on metal", "starting_structures": "45, of which 18 gave electrons to the conduction band and 2 went to another place or bonding", "hydrogen_is": "H on metal", "hydrogen": [{"nearest_O_Å": 2.624, "its_metals": "In at 1.77 Å (4 O), In at 2.05 Å (5 O)", "Bader_charge_e": -0.4}], "from_the_chosen_site_Å": 3.22, "film's_change": {"furthest_move": "O by 2.21 Å", "move_over_0.5_Å": "8 O and 2 In", "bonds_broken": "4 In–O", "bonds_made": "6 In–O and 1 Ga–O"}, "atoms_within_3.5_Å_xyz": "H 0.00 0.00 0.00; In 0.77 -0.40 -1.54; In 0.81 -0.89 1.65; O -0.02 0.92 2.46; O 1.37 2.37 0.35; O 2.63 -0.17 0.86; O -0.93 -1.60 -2.15; O 1.10 -2.63 0.35; O -2.55 -1.40 0.58; O -0.08 0.80 -3.07; O -2.74 1.33 1.29; Ga 0.40 2.70 1.92; Ga 2.99 1.56 0.71; O 2.79 0.22 -2.03; Ga -3.43 -0.13 -0.40; O -2.84 1.25 -1.53; O -0.51 -2.20 2.64", "H's_wavenumbers_cm⁻¹": [1634, 897, 615], "highest_filled_Kohn–Sham_level_with_over_8%_on_H,_where_near_or_over_the_valence_edge_eV": {"HISS": -3.08}, "formation_energy_eV": {"r²SCAN": 1.2, "HSE06": 0.9, "DD-PBE0": 0.56, "HISS": 0.22, "HSE06, relaxed": 0.89}, "of_which_the_images'_correction_in_r²SCAN_eV": 0.07}, {"charge": "−1", "searched_as": "a hydroxyl beside two trapped electrons", "starting_structures": "96, of which 67 gave electrons to the conduction band, 10 went to another place or bonding and 4 trapped their charge elsewhere in the film", "hydrogen_is": "a hydroxyl", "hydrogen": [{"nearest_O_Å": 0.978, "next_O_Å": 2.04, "between_those_O_Å": 2.9, "nearest_O's_metals": "In at 2.17 Å (5 O), In at 2.32 Å (6 O), In at 2.37 Å (6 O)", "Bader_charge_e": 0.6}], "trapped_electrons": {"of_the_highest_filled_level": "In with 3 O has 18% (and gains 0.59 e), In with 4 O has 15% (and gains 0.42 e)", "closest_of_those_metals": "In–In at 2.84 Å, against 4.15 in the perfect film"}, "from_the_chosen_site_Å": 3.46, "film's_change": {"furthest_move": "In by 1.43 Å", "move_over_0.5_Å": "2 In and 3 O", "bonds_broken": "4 In–O", "bonds_made": "1 In–O"}, "atoms_within_3.5_Å_xyz": "H 0.00 0.00 0.00; O -0.16 -0.71 -0.66; O 1.30 1.44 0.64; O -1.68 0.95 1.45; In 1.81 -1.48 -1.12; In -0.77 -2.48 0.71; In -1.30 0.37 -2.43; In 0.11 1.56 2.40; O -0.72 -1.40 2.41; O 2.83 -1.05 0.68; In 0.90 2.91 -0.74; O -0.71 2.36 -2.05; Ga -2.40 2.19 0.23; O -3.00 0.84 -1.06; O 1.23 -3.19 0.31", "H's_wavenumbers_cm⁻¹": [3524, 980, 701], "trapped_electrons'_Kohn–Sham_level_eV": {"r²SCAN": 0.09, "HSE06": -0.32, "DD-PBE0": -0.97, "HISS": -0.7, "HSE06, relaxed": -0.6}, "formation_energy_eV": {"r²SCAN": 1.06, "HSE06": 0.84, "DD-PBE0": 0.54, "HISS": 0.63, "HSE06, relaxed": 0.78}, "of_which_the_images'_correction_in_r²SCAN_eV": 0.07, "to_add_for_a_free_energy_eV": {"for its H, against 0.05 bar of H₂": {"100 °C": 0.44}}, "relaxed_at_+1,_in_r²SCAN_at_the_lower_cutoff": {"over_the_form_given_at_+1_eV": 0.57, "film's_furthest_atom_from_its_first_place_Å": 0.73}}], "level_(+1/−1)_from_the_conduction_edge_eV": {"r²SCAN": 0.99, "HSE06": 0.81, "DD-PBE0": 0.5, "HISS": 0.33, "HSE06, relaxed": 0.75}, "that_level_with_each_form_at_−1_eV": {"searched as H⁻ on metal": {"r²SCAN": 1.05, "HSE06": 0.84, "DD-PBE0": 0.51, "HISS": 0.33, "HSE06, relaxed": 0.81}, "searched as a hydroxyl beside two trapped electrons": {"r²SCAN": 0.99, "HSE06": 0.81, "DD-PBE0": 0.5, "HISS": 0.54, "HSE06, relaxed": 0.75}}, "stable_charge_at_the_conduction_edge,_before_any_hop": {"r²SCAN": "+1", "HSE06": "+1", "DD-PBE0": "+1", "HISS": "+1", "HSE06, relaxed": "+1"}, "those_methods_agree_on_it": true, "notes": ["At charge +1, it settled outside the places or the bonding that were searched, and the values are for where it went.", "In the first form at −1, the film doesn't go back once the defect is undone, but in r²SCAN stays 1.02 eV over where it began.", "In the second form at −1, in r²SCAN, the highest filled level lies over the conduction edge or within 0.3 eV of it, so in a larger cell the band may take its electrons."], "note_on_the_runs": "A run of rough relaxations has up to four, with the time of all and the steps of the longest.", "run_times": ["rough r²SCAN relaxations of a search, in our DFT code, 32 runs (180 to 181 atoms): 46 to 622 s each on 8 vCPUs (AMD EPYC).", "relaxations with a learned potential, and not DFT, 2 runs (181 atoms): 8 s each on one shared H100.", "r²SCAN relaxation and single point, in our DFT code, 5 runs (180 to 181 atoms): 229 to 711 s each on 8 vCPUs (AMD EPYC, Intel Xeon).", "single points in HSE06, DD-PBE0, HISS, with the search for lower states, in our DFT code, 3 runs (180 to 181 atoms): 39 to 48 s each on one H200.", "HSE06 relaxation and single point, in our DFT code, 3 runs (180 to 181 atoms): 21 to 31 s each on one H200.", "r²SCAN force constants by finite differences, in our DFT code, 3 runs (181 atoms): 235 to 411 s each on 8 vCPUs (AMD EPYC).", "the molecule H₂ in each method, in our DFT code (2 atoms): 44 s on one H200.", "rough r²SCAN relaxations of a search, in our DFT code, 26 runs (180 to 181 atoms): 141 to 2,098 s each on 4 vCPUs (AMD EPYC, Intel Xeon).", "single points in HSE06, DD-PBE0, HISS, with the search for lower states, in our DFT code (181 atoms): 42 s on one H100.", "HSE06 relaxation and single point, in our DFT code (181 atoms): 26 s on one H100.", "rough r²SCAN relaxations of a search, in our DFT code (180 atoms): 10 s on one H200.", "r²SCAN relaxation and single point, in our DFT code (180 atoms): 19 s on one H200.", "single points in r²SCAN, HSE06, DD-PBE0, HISS, with the search for lower states, in our DFT code (180 atoms): 139 s on one H200.", "single points in HSE06, with the search for lower states, in our DFT code (180 atoms): 42 s on one H200."]}